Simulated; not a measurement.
{"material": "amorphous Ga₂O₃", "defect": "F in place of O", "method": "These results are calculated by density functional theory, in the hybrid HSE06 unless a key names another functional. The film is modelled by 6 periodic cells, with no surface, which were chosen from 8 for a low energy and a wide gap. First the learned potential PET-MAD-S 1.6 quenched them from the melt at about 50 K/ps, with springs to keep hot anions from pairing. r²SCAN then aged each by keeping whichever of over 100 local disturbances lowered it, and r²SCAN+rVV10 relaxed it to zero stress. Plain r²SCAN then relaxed its atoms once more. Each site is a random O atom of a cell. The film only relaxes about the defect, and isn't melted or annealed with it, so an impurity that was there during growth may be bonded otherwise. Our plane-wave PAW DFT code relaxed each charge at fixed volume and spin, first in r²SCAN (500 eV) from distorted starts and from the neighbouring charges' structures, and then in HSE06 (450 eV) from the best of those, at the k-point (¼, ¼, ¼), with Γ too for the band edges. Spin–orbit coupling and zero-point motion are left out. Charged cells have Kumagai and Oba's correction, and vertical levels that of Gake et al., both in our own code, with the film's dielectric constants from perturbation theory in r²SCAN, at Γ in one to three of its cells.", "known_error": "In our tests, mostly on vacancies, H and main-group guests in oxides and nitrides, a site's thermodynamic level in HSE06 moved by 0.05 eV in VASP at the same structures (root mean square), by 0.2 in a cell four times as large, and by 0.2 with 60% more starts, which moved a mean of six sites by 0.1. Most hardly moved, and a few by 1 eV or more. Those starts moved HSE06's vertical levels by 0.4 eV, and formation energies in both HSE06 and r²SCAN by 0.2, apart from two sites in Si₃N₄. Where we compared them, HSE06's gaps of such cells lay from about 1.5 eV under measured ones (SiO₂ and AlN) to about 1 over (Nb₂O₅), so whether a level near an edge is in a real film's gap isn't settled.", "check_against_measurements": "In HSE06, eleven vertical levels in amorphous oxides were 0.9 eV from measured absorption, photoemission and detrapping energies (root mean square), which misses our bar of 0.6, though an absorption also has the attraction that these leave out. The error in a change was 1.2 eV, against 2.1 for predicting none. HSE06's thermodynamic levels in two silicate glasses failed against redox potentials in melts: under 80% of pairs were in order, and changes were worse than predicting none. A melt compensates each charge and these cells don't, and the errors follow the defect's charge, by about 1 eV for each unit.", "definitions": "A level is the Fermi level at which two relaxed charges are equal in energy, whatever barrier lies between them. A vertical level keeps the atoms of its first charge, and has no attraction between electron and hole. Each method's edges are its own highest filled and lowest empty levels of the same cell with nothing added. They can be tail states, and they and the film's own traps can lie on the miscoordinated atoms that a fast quench leaves. U is the level at which a charge gains an electron less that at which it loses one. It is given only at sites where every carrier is on or beside the defect, so its mean needn't be the difference of the mean levels. A carrier counts as spread if under about half of it lies in a sphere of 15 atoms' volume. So small a cell can't hold a shallow, hydrogen-like state. A state with no unpaired electron is spin-restricted. Each method has its own state of each charge, which is the lowest that it found, except that one with a spread carrier has to be 0.7 eV lower to count, and one with a carrier trapped elsewhere 0.5 eV. Charges that weren't tried can be lower, as the film itself can trap further carriers. A bond is any contact within 0.45 Å of the covalent radii's sum that no third atom bridges at over 80°. Formation energies have the Fermi level at the method's own valence edge, and exchange atoms with F₂ molecules and O₂ molecules. They leave out what the glass itself gained, where undoing the defect shows a gain. An atom's spin or share is that in its Voronoi cell.", "charges_tried": ["+1", "0", "−1"], "site": "4 of 6", "place_angstrom": [4.89, 3.67, 7.04], "bonds_of_the_O_that_was_there_in_r2scan": "Ga at 1.84, Ga at 1.92, Ga at 1.92 Å", "the_host_cells_atoms_by_number_of_bonds_in_r2scan": {"Ga": {"4": 15, "5": 23, "6": 4}, "O": {"3": 53, "4": 10}}, "structure_before_relaxing_made_from_the_r2scan_host": {"lattice_angstrom": [[10.569, -0.073, -0.268], [-0.071, 10.594, 0.08], [-0.266, 0.076, 10.57]], "positions_angstrom": {"Ga1": [5.75, 8.42, 4.75], "Ga2": [0.6, 3.63, 4.98], "Ga3": [1.84, 9.27, 3.07], "Ga4": [3.6, 7.51, 6.93], "Ga5": [6.19, 9.57, 7.2], "Ga6": [1.08, 9.78, 0.24], "Ga7": [9.38, 9.26, 2.07], "Ga8": [5.06, 2.81, 3.34], "Ga9": [3.12, 1.49, 0.92], "Ga10": [7.86, 6.61, 6.37], "Ga11": [5.91, 2.19, 6.37], "Ga12": [7.28, 0.48, 4.23], "Ga13": [10.01, 6.97, 4.43], "Ga14": [1.47, 3.83, 9.96], "Ga15": [7.93, 7.07, 0.19], "Ga16": [7.8, 3.69, 4.24], "Ga17": [5.35, 0.47, 9.79], "Ga18": [3.54, 5.74, 9.87], "Ga19": [9.54, 4.31, 1.7], "Ga20": [6.12, 4.52, 1.06], "Ga21": [9.98, 2.07, 9.99], "Ga22": [9.15, 9.82, 6.56], "Ga23": [0.94, 1.61, 7.55], "Ga24": [0.95, 8.21, 8.66], "Ga25": [3.84, 2.69, 8.31], "Ga26": [8.58, 10.05, 9.67], "Ga27": [7.16, 2.46, 9.34], "Ga28": [0.76, 6.53, 0.89], "Ga29": [4.34, 7.13, 2.34], "Ga30": [9.33, 5.62, 9.03], "Ga31": [4.71, 10.16, 2.38], "Ga32": [2.49, 4.43, 2.23], "Ga33": [7.83, 1.65, 1.48], "Ga34": [2.11, 6.01, 4.49], "Ga35": [7.45, 6.41, 3.06], "Ga36": [10.12, 1.03, 3.78], "Ga37": [4.97, 4.96, 5.73], "Ga38": [6.31, 5.44, 8.51], "Ga39": [8.95, 3.47, 7.28], "Ga40": [2.84, 1.27, 5.24], "Ga41": [1.12, 9.18, 5.79], "Ga42": [4.0, 8.6, 9.93], "O43": [0.43, -0.04, 6.88], "O44": [8.92, 7.64, 2.99], "O45": [-0.41, 0.32, 0.46], "O46": [7.54, 6.81, 8.97], "O47": [5.89, 4.25, 4.35], "O48": [6.12, 6.02, 6.78], "O49": [4.56, 4.07, 2.01], "O50": [2.29, 5.37, 0.38], "O51": [9.59, 3.0, 3.75], "O52": [5.73, 6.98, 3.63], "O53": [3.86, 1.63, 9.93], "O54": [7.19, 0.71, 10.33], "O55": [4.38, 1.34, 2.3], "O56": [2.17, 10.56, 1.52], "O57": [2.04, 2.95, 1.13], "O58": [0.43, 5.53, 5.16], "O59": [4.7, 8.76, 6.19], "O60": [2.31, 4.08, 4.12], "O61": [7.86, 4.58, 2.51], "O62": [4.3, 7.1, 0.54], "O63": [6.68, 6.37, 1.3], "O64": [6.91, 2.1, 3.29], "O65": [10.26, 9.3, 9.02], "O66": [3.53, 6.12, 5.72], "O67": [3.68, 8.76, 2.95], "O68": [2.22, 9.07, 9.74], "O69": [0.75, 8.31, 1.51], "O70": [6.37, 0.44, 5.93], "O71": [5.17, 9.58, 8.74], "O72": [8.52, 0.3, 2.54], "O73": [7.92, 9.82, 7.95], "O74": [8.43, 8.77, 0.51], "O75": [5.74, 1.76, 8.3], "O76": [0.14, 10.06, 3.44], "O77": [9.33, 5.82, 0.39], "O78": [2.75, 1.69, 7.1], "O79": [1.07, 1.89, 9.39], "O80": [8.8, 1.91, 8.52], "O81": [5.22, 4.94, 9.88], "O82": [0.3, 6.75, 9.53], "O83": [6.77, 2.88, 0.52], "O84": [4.49, 2.01, 4.93], "O85": [3.97, 7.07, 8.64], "O86": [7.25, 8.35, 5.93], "O87": [0.05, 3.09, 6.8], "O88": [1.87, 8.08, 7.09], "O89": [2.86, 4.19, 8.85], "O90": [5.04, 9.78, 0.63], "O91": [2.44, 10.11, 4.85], "O92": [8.91, 0.4, 5.08], "O93": [0.57, 5.19, 2.26], "O94": [6.11, 9.78, 3.55], "O95": [9.38, 2.64, 0.97], "O96": [9.92, 8.24, 5.85], "O97": [7.6, 4.12, 8.68], "O98": [9.11, 5.48, 7.18], "O99": [8.26, 5.86, 4.7], "O100": [1.15, 1.82, 4.69], "O101": [10.25, 3.99, 9.39], "O102": [7.62, 3.04, 6.01], "O103": [1.25, 7.81, 4.33], "O104": [2.91, 6.18, 2.83], "F105": [4.89, 3.67, 7.04]}}, "gap_in_hse06_ev": 3.67, "gap_in_r2scan_ev": 2.52, "levels": [{"charges": "+1/0", "above_valence_edge_in_hse06_ev": null, "below_conduction_edge_in_hse06_ev": null, "notes_on_hse06": ["Here there is no value, as a carrier is spread over the cell at charge 0."]}, {"charges": "0/−1", "above_valence_edge_in_hse06_ev": null, "below_conduction_edge_in_hse06_ev": null, "notes_on_hse06": ["Here there is no value, as a carrier is spread over the cell at charge 0 and −1."]}], "states_in_hse06": [{"charge": "+1", "unpaired_electrons": 0, "lowest_of_the_charges_tried_at_fermi_levels": "throughout the gap", "formation_energy_in_hse06_ev": -3.49, "formation_energy_in_r2scan_ev": -2.65, "correction_included_in_hse06_ev": 0.13, "bonds_of_the_added_F": "Ga at 1.92, Ga at 2.12 Å", "unpaired_electrons_tried_in_either_method": [0], "starts": {"HSE06": 2, "r²SCAN": 6}, "largest_force_ev_per_angstrom": 0.016, "relaxed_positions_of_atoms_that_moved_over_0.15_angstrom": {"Ga15": [7.75, 7.12, 0.14], "Ga19": [9.47, 4.42, 1.43], "Ga25": [3.79, 2.53, 8.39], "Ga28": [1.19, 6.57, 1.0], "Ga30": [9.59, 5.64, 9.08], "Ga37": [5.07, 5.18, 5.49], "O46": [7.11, 7.17, 8.94], "O50": [2.43, 5.24, 0.37], "O52": [5.67, 6.89, 3.74], "O75": [5.62, 1.96, 8.18], "O77": [8.99, 5.74, 0.15], "O82": [0.51, 6.75, 9.67], "O93": [0.51, 5.22, 2.09], "O98": [9.11, 5.61, 7.32], "O104": [2.81, 6.21, 2.71], "F105": [4.73, 3.81, 6.79]}}, {"charge": "0", "unpaired_electrons": 1, "carriers": "some spread over the cell", "bonds_of_the_added_F": "Ga at 1.94, Ga at 2.12 Å", "atoms_with_most_spin": [{"atom": "Ga10", "spin": 0.02, "from_the_added_atom_angstrom": 4.3, "bonds": "O at 1.87, O at 1.87, O at 1.88, O at 1.89 Å"}], "unpaired_electrons_tried_in_either_method": [1], "starts": {"HSE06": 4, "r²SCAN": 9}, "largest_force_ev_per_angstrom": 0.018, "relaxed_positions_of_atoms_that_moved_over_0.15_angstrom": {"Ga15": [7.73, 7.14, 0.14], "Ga19": [9.47, 4.43, 1.42], "Ga25": [3.8, 2.53, 8.38], "Ga28": [1.23, 6.57, 1.02], "Ga30": [9.61, 5.65, 9.09], "Ga37": [5.08, 5.21, 5.47], "Ga38": [6.32, 5.59, 8.54], "O46": [7.08, 7.19, 8.95], "O50": [2.45, 5.21, 0.38], "O52": [5.66, 6.87, 3.78], "O63": [6.55, 6.43, 1.41], "O69": [0.91, 8.31, 1.53], "O75": [5.63, 1.97, 8.18], "O77": [8.97, 5.75, 0.14], "O82": [0.55, 6.74, 9.68], "O93": [0.51, 5.23, 2.09], "O97": [7.5, 4.18, 8.57], "O98": [9.13, 5.62, 7.33], "O104": [2.81, 6.21, 2.7], "F105": [4.74, 3.82, 6.78]}}, {"charge": "−1", "unpaired_electrons": 0, "carriers": "some spread over the cell", "bonds_of_the_added_F": "Ga at 1.98, Ga at 2.10 Å", "other_minima": [{"uncorrected_energy_over_this_in_hse06_ev": 0.44, "unpaired_electrons": 2}], "unpaired_electrons_tried_in_either_method": [0, 2], "starts": {"HSE06": 3, "r²SCAN": 18}, "largest_force_ev_per_angstrom": 0.018, "relaxed_positions_of_atoms_that_moved_over_0.15_angstrom": {"Ga15": [7.69, 7.16, 0.16], "Ga19": [9.46, 4.45, 1.42], "Ga25": [3.8, 2.54, 8.37], "Ga28": [1.3, 6.57, 1.04], "Ga30": [9.63, 5.68, 9.12], "Ga37": [5.11, 5.25, 5.44], "Ga38": [6.31, 5.61, 8.54], "O46": [7.04, 7.23, 8.96], "O50": [2.46, 5.17, 0.39], "O52": [5.66, 6.82, 3.85], "O62": [4.07, 7.14, 0.49], "O63": [6.48, 6.48, 1.45], "O65": [10.22, 9.16, 9.09], "O68": [2.23, 9.23, 9.67], "O69": [0.92, 8.31, 1.53], "O75": [5.63, 1.98, 8.18], "O77": [8.95, 5.77, 0.14], "O82": [0.6, 6.74, 9.69], "O93": [0.51, 5.23, 2.09], "O97": [7.48, 4.2, 8.56], "O98": [9.15, 5.64, 7.35], "O104": [2.82, 6.2, 2.69], "F105": [4.75, 3.83, 6.77]}}]}